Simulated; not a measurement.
{"formula": "Y2Cr2C3", "space_group": "C2/m", "property": "pair of antisites", "of": {"defect": "Cr and Y on each other's sites", "charge": 0}, "method": {"name": "r²SCAN supercell, relaxed in a fixed cell", "program": "dft", "known_error": "It wasn't checked against measurement; in our tests larger cells changed it by up to 0.52 eV, and may change it by more where the two atoms aren't neighbours or leave their sites."}, "notes": ["Two nearby atoms of unlike elements, from among Cr and Y, were exchanged in an antiferromagnetic supercell of 84 atoms that repeats every 10.4 Å, and all atoms were relaxed in the fixed cell.", "The remaining notes are on the crystal's structure and ground state.", "r²SCAN can give a metal moments that are too large, or that the real one lacks, and can choose the wrong order."], "values": {"energy_to_exchange_two_nearby_atoms_eV": 3.76}, "structure": {"cell": {"a": 10.409, "b": 3.398, "c": 5.547, "beta": 105.75}, "sites": [["Y", "4i", 0.3943, 0, 0.6824], ["Cr", "4i", 0.1562, 0, 0.8906], ["C", "2a", 0, 0, 0], ["C", "4i", 0.2874, 0, 0.2276]], "relaxed_in": "r²SCAN", "starting_structure": "a calculated one from the Materials Project"}, "ground_state": {"method": "r²SCAN", "program": "dft", "energy_above_hull_meV_per_atom": 0, "magnetic_order": "antiferromagnetic"}, "notes_on_the_results": {"notes": ["The cheapest pair is Cr–Y (3.15 Å), whose exchange takes 3.76 eV.", "The mean distance to the atoms that were nearest to each site goes from 1.95 to 2.33 Å with Y on Cr's site (4 C, which end at 2.24 to 2.45 Å) and from 2.56 to 2.60 Å with Cr on Y's site (5 C, which end at 2.13 to 3.25 Å). Those atoms are each site's nearest before the swap, and needn't be so afterwards. The distances that shorten by 0.4 Å or more, to under 3.6 Å, are 1 Cr–Y from 3.40 to 2.97 Å, 1 Cr–Y from 3.56 to 3.10 Å and 1 C–Cr from 2.69 to 2.23 Å.", "The exchanged atoms' moments: Cr +2.9 μB, against +0.8 on its own site. Each is counted in a sphere whose size follows the atom's shortest bond, so part of a change can come from that. It has a net moment of 2.86 μB.", "A learned potential (PET-OMat) gave DFT its first guesses, and found no other low minimum by pushing the atoms around this pair, leaving aside any in which it goes back. Also relaxed: Cr–Y (3.07 Å), 0.05 eV higher; Cr–Y (3.00 Å), 0.57 eV higher. Part of that comparison is only on the relaxation's coarser k-points."]}, "run_times": {"this_property": ["The learned potential PET-OMat, relaxations of a supercell with an antisite pair (84 atoms, 3 defect positions): 71 s on 16 vCPUs (AMD EPYC).", "r²SCAN relaxation in a fixed cell, 5 runs (84 atoms, 20 k-points, spin-polarised): from 3.6 min (6 steps) to 7.2 min (5 steps) on 16 vCPUs (AMD EPYC), summing to 28 min.", "r²SCAN single point, 7 runs (spin-polarised): from 10 s (14 atoms, 120 k-points) to 16 min (84 atoms, 135 k-points) on 16 vCPUs (AMD EPYC), summing to 41 min.", "Together these used 19 vCPU-hours.", "Its runs, timed or not, include those on the perfect crystal."]}}